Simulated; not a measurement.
{"what": "The passage of one Cr atom through graphene with no defect, at 6% biaxial tension.", "series": ["Metals through graphene with no defect, at 6% biaxial tension (the metal changes)", "Cr through graphene with no defect, under biaxial tension (the strain changes)"], "method": "Plane-wave PAW DFT in our DFT code, with a smooth cutoff about 480 eV, Gaussian smearing of 0.05 eV, a dipole correction and a search for lower electronic states at each minimum and top. Structures, and every value that names no other method, are from r²SCAN+rVV10 on a shifted 2×2 k-mesh, at its own lattice constant. The values of HSE06+rVV10, rev-vdW-DF2, RPBE are single points at those structures, and not their own minima or saddles. HSE06's rVV10 has our DFT code's own fitted damping. RPBE has no dispersion. Each value under energies includes the change that r²SCAN+rVV10 gave on a shifted 4×4 k-mesh. The periodic cell is neutral, with one guest, and the sheet free-standing, with no substrate, metal film or field. Energies are static, with no zero-point or thermal terms, and with collinear spin and no spin–orbit coupling.", "search": "The learned potential PET-MAD-S 1.6 proposed the structures: it dropped the atom on up to ten spots of each face (or of one, where they're alike) and put it at 16 random places in the sheet, all within 2.3 Å of the cell's middle, and relaxed 7 ways through, of which 1 had its minima relaxed in DFT. The minima and tops given here were then relaxed in r²SCAN+rVV10, with every atom free and the cell fixed, the tops by a climbing elastic band. The atom was also dropped on any of the usual sites that those lacked in r²SCAN+rVV10 itself. The path is the lowest over all those hops, which may be joined through copies by symmetry. Hops that looked far lower than the highest weren't climbed. No path was tried on which the atom stays behind in place of one of the sheet's, so a lower route may exist. The landings and the path were chosen on the coarser k-mesh. In choosing the deepest minimum, one more within 0.15 eV of the lowest was also compared on the finer one.", "lab_check": "The barriers are unchecked, as we found no measured one for a metal's passage through a known opening. Against related measurements, mostly on supported sheets or bulk crystals, r²SCAN+rVV10 missed two of our marks. Taking a top under the free atom's energy plus 0.3 eV as passable, it gave 4 of 5 reported outcomes (3 of them inferred with DFT's help), but not the only one that was blocked, Au at bilayer silica. For K on graphene it gave a binding 46% (0.46 eV) stronger, and a height just over 7% lower, than those on graphite, against marks of 25% and 7%. It met our marks on 6 bond lengths in graphene's holes (1.2% off on average; 4 are EXAFS fits of N-doped carbon powders) and on adatoms' sites and magnetism (5 of 6 right, but not Co's site).", "known_errors": "The search can miss a lower path or minimum. A second one, with other random starts and twice the effort, moved 5 of 58 random cases' barriers by over 0.1 eV: one down by 0.4 eV (53%), and four up by 8 to 14%. Another learned potential led DFT to a barrier over 0.1 eV lower in 2 of 27 (by 4 to 5%), and to such a deeper minimum in 1 of 28 (by 7% of its binding). Cells about twice as large moved 10 barriers by 0.05 eV on average (1.5% of their mean, but 45% of the smallest), and their binding energies by up to 7%, though the cases that depend most on the k-mesh weren't among them. In 4 cases VASP, on the same structures, differed by up to 0.02 eV in the barrier (at most 8%) and up to 0.13 eV in the binding energy (29% of that one).", "definitions": "A minimum counts if the guest has pulled none of the sheet's atoms from its place, or else only where no other was found. A landing is the lowest such one that an atom dropped from that side relaxed into, which can lie within the sheet, or at which the proposed paths stopped at over 0.5 Å from the middle on that side, if the way from there has the same top. A barrier is the path's top over that landing, so it leaves out the energy to get away again afterwards. The binding energy is the free atom's and the empty sheet's, less that of the deepest minimum that counts, which needn't lie on the path. A height is over the sheet's middle plane, as that lies about the atom. The solid metal is antiferromagnetic bcc Cr.", "empty_sheet": {"cell": "C72", "unstrained_lattice_constant_A": 2.455, "faces_are_alike": true, "widest_straight_channel_radius_to_the_nuclei_A": 1.5, "buckling_A": 0.0, "cell_moment_muB": {"r²SCAN+rVV10": 0.0, "HSE06+rVV10": 0.0, "rev-vdW-DF2": 0.0, "RPBE": 0.0}, "work_function_of_the_upper_face_eV": 4.75}, "free_atom_moment_muB": {"r²SCAN+rVV10": 6.0, "HSE06+rVV10": 6.0, "rev-vdW-DF2": 6.0, "RPBE": 6.0}, "outcome": "In r²SCAN+rVV10 the cell's moment is 5 μB at the upper landing and 2 at the top, so the barrier assumes that the spin changes freely on the way.", "energies": {"barrier_from_above_eV": {"r²SCAN+rVV10": 3.17, "HSE06+rVV10": 3.47, "rev-vdW-DF2": 2.93, "RPBE": 3.6}, "binding_energy_eV": {"r²SCAN+rVV10": 0.8, "HSE06+rVV10": 0.72, "rev-vdW-DF2": 0.83, "RPBE": 0.31}, "top_over_the_free_atom_eV": {"r²SCAN+rVV10": 2.37, "HSE06+rVV10": 2.75, "rev-vdW-DF2": 2.11, "RPBE": 3.29}, "deepest_minimum_over_the_solid_metal_eV": {"r²SCAN+rVV10": 2.95}, "top_over_the_solid_metal_eV": {"r²SCAN+rVV10": 6.12}}, "agreement": {"barrier_from_above": "The 4 functionals span 0.67 eV (21% of r²SCAN+rVV10's value), and agree on the sign.", "binding_energy": "The 4 functionals span 0.52 eV (65% of r²SCAN+rVV10's value), and agree on the sign.", "top_over_the_free_atom": "The 4 functionals span 1.18 eV (50% of r²SCAN+rVV10's value), and agree on the sign."}, "rates": {"about": "log₁₀ of the passages a second of an atom at the upper landing, by Arrhenius's law with an assumed, and not calculated, attempt frequency of 10¹³ per second. It leaves out getting away on the far side, and the atom's leaving by easier ways.", "at_100_C": {"r²SCAN+rVV10": -29.8, "HSE06+rVV10": -33.9, "rev-vdW-DF2": -26.6, "RPBE": -35.6, "spread_in_decades": 9.0}, "at_400_C": {"r²SCAN+rVV10": -10.7, "HSE06+rVV10": -13.0, "rev-vdW-DF2": -8.9, "RPBE": -14.0, "spread_in_decades": 5.0}}, "landing_from_above": {"height_A": 1.92, "nearest_neighbours_A": {"C": [2.45, 2.45, 2.45, 2.45, 2.45, 2.45]}, "guest_hirshfeld_moment_muB": 4.85, "guest_bader_charge_e": 0.65, "largest_move_of_a_sheet_atom_A": 0.02, "cell_moment_muB": {"r²SCAN+rVV10": 4.97, "HSE06+rVV10": 4.11, "rev-vdW-DF2": 4.88, "RPBE": 4.81}, "about_the_moments": "On the finer k-mesh r²SCAN+rVV10 gives the cell 5.29 μB, so these moments, and the splitting of any levels, come partly from the coarser one.", "work_function_of_the_upper_face_eV": 4.08}, "top_of_the_path": {"height_A": -0.0, "nearest_neighbours_A": {"C": [1.89, 1.9, 1.91, 1.91, 1.93, 1.93]}, "guest_hirshfeld_moment_muB": 1.8, "guest_bader_charge_e": 1.28, "sheet_bonds_opened": ["C–C from 1.50 to 2.44 Å", "C–C from 1.50 to 2.44 Å", "C–C from 1.50 to 2.45 Å"], "largest_move_of_a_sheet_atom_A": 0.5, "cell_moment_muB": {"r²SCAN+rVV10": 2.0, "HSE06+rVV10": 2.0, "rev-vdW-DF2": 2.0, "RPBE": 2.0}, "work_function_of_the_upper_face_eV": 4.56, "energy_of_bending_the_sheet_alone_eV": 8.18}, "path": {"about": "From above to below, in r²SCAN+rVV10, without the finer mesh. Energies count from the landing from above, and the images' include the smearing's entropy.", "steps": [{"minimum_eV": 0.0, "height_A": 1.92, "nearest_neighbours_A": {"C": [2.45, 2.45, 2.45, 2.45, 2.45, 2.45]}}, {"hop": "climbed", "top_eV": 2.98, "images_height_A": [1.92, 1.76, 1.17, 0.94, 0.9], "images_eV": [0.0, 0.07, 2.99, 2.69, 2.62], "images_cell_moment_muB": [5.0, 4.3, 2.0, 2.0, 2.0]}, {"minimum_eV": 2.61, "height_A": 0.9, "nearest_neighbours_A": {"C": [1.87, 1.87, 1.91, 1.91, 2.22, 2.22]}}, {"hop": "climbed", "top_eV": 3.06, "images_height_A": [0.9, 0.57, -0.0, -0.54, -0.89, -1.27, -1.92], "images_eV": [2.62, 2.95, 3.08, 2.92, 2.63, 2.7, 0.0], "images_cell_moment_muB": [2.0, 2.0, 2.0, 2.0, 2.0, 4.0, 5.0], "its_dips_relaxed": [{"minimum_eV": 2.6, "height_A": -0.9, "nearest_neighbours_A": {"C": [1.87, 1.87, 1.91, 1.91, 2.22, 2.22]}}]}, {"minimum_eV": 0.0, "height_A": -1.92, "nearest_neighbours_A": {"C": [2.45, 2.45, 2.45, 2.45, 2.45, 2.45]}}]}, "structures": {"about": "Cartesian positions in Å, from r²SCAN+rVV10, of the guest and of 24 of the sheet's atoms about its way.", "cell": [[15.612, 0.0, 0.0], [-7.806, 13.521, 0.0], [0.0, 0.0, 14.0]], "empty": ["C 0.00 1.50 0.00", "C 1.30 0.75 0.00", "C -1.30 3.76 0.00", "C 0.00 3.00 0.00", "C 2.60 -3.00 0.00", "C 1.30 -0.75 0.00", "C 2.60 -1.50 0.00", "C 2.60 1.50 0.00", "C 3.90 0.75 0.00", "C 1.30 3.76 0.00", "C 2.60 3.00 0.00", "C 3.90 -0.75 0.00", "C -3.90 0.75 0.00", "C -2.60 -3.00 0.00", "C -1.30 -3.76 0.00", "C -3.90 -0.75 0.00", "C -2.60 -1.50 0.00", "C -2.60 1.50 0.00", "C -1.30 0.75 0.00", "C -2.60 3.00 0.00", "C 0.00 -3.00 0.00", "C 1.30 -3.76 0.00", "C -1.30 -0.75 0.00", "C 0.00 -1.50 0.00"], "landing_from_above": ["Cr 0.00 0.00 1.91", "C 0.00 1.52 -0.01", "C 1.31 0.76 -0.01", "C -1.30 3.76 0.00", "C 0.00 3.02 0.00", "C 2.61 -3.01 0.00", "C 1.31 -0.76 -0.01", "C 2.61 -1.51 0.00", "C 2.61 1.51 0.00", "C 3.91 0.75 0.00", "C 1.30 3.76 0.00", "C 2.61 3.01 0.00", "C 3.91 -0.75 0.00", "C -3.91 0.75 0.00", "C -2.61 -3.01 0.00", "C -1.30 -3.76 0.00", "C -3.91 -0.75 0.00", "C -2.61 -1.51 0.00", "C -2.61 1.51 0.00", "C -1.31 0.76 -0.01", "C -2.61 3.01 0.00", "C 0.00 -3.02 0.00", "C 1.30 -3.76 0.00", "C -1.31 -0.76 -0.01", "C 0.00 -1.52 -0.01"], "top_of_the_path": ["Cr -0.01 -0.02 0.00", "C 0.33 1.88 0.00", "C 1.47 1.22 0.00", "C -1.31 3.83 0.00", "C 0.06 3.24 0.00", "C 2.72 -3.15 0.00", "C 1.47 -1.22 0.00", "C 2.78 -1.68 0.00", "C 2.77 1.67 0.00", "C 3.97 0.79 0.00", "C 1.38 3.93 0.00", "C 2.71 3.16 0.00", "C 3.97 -0.79 0.00", "C -4.09 0.78 0.00", "C -2.67 -3.05 0.00", "C -1.31 -3.83 0.00", "C -4.09 -0.77 0.00", "C -2.84 -1.57 0.00", "C -2.84 1.57 0.00", "C -1.79 0.66 0.00", "C -2.67 3.05 0.00", "C 0.07 -3.24 0.00", "C 1.38 -3.93 0.00", "C -1.80 -0.66 0.00", "C 0.33 -1.88 0.00"]}, "run_times": ["relaxation with r²SCAN+rVV10 in our DFT code (2 atoms): 4 s on 8 vCPUs (AMD EPYC).", "starting structures, relaxed by the learned potential PET-MAD-S 1.6 (72 atoms): 51 s on 4 vCPUs (AMD EPYC).", "r²SCAN+rVV10 relaxations in our DFT code, with searches for lower electronic states, 8 runs (72 to 73 atoms): 77 to 808 s each on 16 vCPUs (AMD EPYC, AMD EPYC 9755, Intel Xeon).", "a search for resting places and paths, by the learned potential PET-MAD-S 1.6 (73 atoms): 434 s on 8 vCPUs (Intel Xeon).", "r²SCAN+rVV10 climbing elastic band in our DFT code, with a search for lower electronic states at its top, 2 runs (73 atoms): 1,623 to 1,746 s each on 16 vCPUs (AMD EPYC, Intel Xeon).", "single points in our DFT code, with searches for lower electronic states, by r²SCAN+rVV10, rev-vdW-DF2, RPBE, 5 runs (1 to 73 atoms): 35 to 702 s each on 16 vCPUs (AMD EPYC, Intel Xeon, Intel Xeon 6975P-C).", "HSE06+rVV10 single point in our DFT code, started from r²SCAN+rVV10's, with searches for lower electronic states, 2 runs (73 atoms): 31 to 33 s each on one H100.", "single points in our DFT code, with searches for lower electronic states, by r²SCAN+rVV10 (72 atoms): 209 s on 16 vCPUs (Intel Xeon).", "HSE06+rVV10 single point in our DFT code, started from r²SCAN+rVV10's, with searches for lower electronic states, 2 runs (1 to 72 atoms): 17 to 25 s each on one H200.", "r²SCAN+rVV10 relaxation of the solid metal in our DFT code (2 atoms): 10 s on 8 vCPUs (AMD EPYC)."]}